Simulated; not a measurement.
{"formula": "Co2Zn", "space_group": "Cmcm", "property": "relaxed structure and formation energy", "method": {"name": "r²SCAN", "program": "dft", "known_error": "On magnetic metals in our tests, it missed measured formation enthalpies by 0.08 eV per atom and volumes by 2% on average. Its competing phases and elements may have used any of our builds. Put on one zero, their energies agreed within 0.13 meV per atom in nine of ten, but about one magnetic run in fifty ended in another state."}, "notes": ["A learned potential took the relaxation's first steps, and DFT finished it. No distortion of lower symmetry was looked for, except any that an order of spins or orbitals brings, so the crystal may be unstable against one.", "The hull is built from a list of measured and predicted phases of these elements, in the same method. Most of those were relaxed by a learned potential and then loosely by DFT, which in a few left the potential's cell as it was.", "In our tests the cohesive energies of 22 transition metals missed by 0.4 eV per atom on average, and a compound carries its elements' errors in proportion.", "The states at the Fermi level are averaged over about 0.1 eV.", "A label such as Co1 counts that element's sites, in the structure's order.", "The formation energy is relative to ferromagnetic fcc Co (lower in r²SCAN than its usual form) and hcp Zn.", "r²SCAN puts the magnetic metals Cr, Fe and Co too low in energy beside many of their compounds, so one that has been made can seem unstable, most of all where that element is among its competing phases. In our tests, the formation energies of CoSb, Co₂P, Zr₂Co, HfCo₂, FeGe, FeSi and Cr₃Si lay about 0.1 to 0.2 eV per atom above measured ones, but those of Pt's alloys with Cr or Fe (CrPt₃, FePt, FePt₃ and Fe₃Pt) lay about as far below.", "r²SCAN can give a metal moments that are too large, or that the real one lacks, and can choose the wrong order."], "structure": {"cell": {"a": 2.847, "b": 12.2, "c": 4.043}, "sites": [["Co", "4c", 0, 0.0909, 0.25], ["Co", "4c", 0, 0.7453, 0.25], ["Zn", "4c", 0, 0.4186, 0.25]], "relaxed_in": "r²SCAN", "before_relaxation": {"source": "a calculated one from the Alexandria database", "space_group": "Cmcm", "cell": {"a": 2.592, "b": 13.027, "c": 4.16}, "sites": [["Co", "4c", 0, 0.059, 0.25], ["Co", "4c", 0, 0.7208, 0.25], ["Zn", "4c", 0, 0.3909, 0.25]]}}, "values": {"formation_energy_eV_per_atom": 0.048, "energy_above_hull_meV_per_atom": 86, "cohesive_energy_eV_per_atom": 3.59, "band_gap_eV": 0.0, "states_at_fermi_level_per_eV_per_atom": 0.66, "unenhanced_sommerfeld_coefficient_mJ_per_K2_per_mol_of_atoms": 1.55, "density_g_per_cm3": 8.67, "volume_Å3_per_atom": 11.7, "magnetic_order": "antiferromagnetic", "kind_of_order_is_decided_in_this_method": true, "net_moment_μB_per_formula_unit": 0.0, "dimensions_of_bonding": 3, "is_polar": false, "nearest_neighbours_Å": {"Co–Co": 2.36, "Co–Zn": 2.47}, "neighbours": {"Co1": "6 Co (2 at 2.36, 2 at 2.84 and 2 at 2.85 Å) and 6 Zn (4 at 2.47 and 2 at 2.54 Å)", "Co2": "10 Co (6 at 2.36 to 2.47 and 4 at 2.84 to 2.85 Å) and 4 Zn (2 at 2.55 and 2 at 2.84 Å)", "Zn": "10 Co at 2.47 to 2.84 Å and 4 Zn (2 at 2.83 and 2 at 2.85 Å)"}, "lowest_mixture_of_other_formulas": [{"formula": "Co2Zn3", "space_group": "P4_132", "share_of_atoms": 0.556, "formation_energy_eV_per_atom": -0.069, "structure_is_from": "our own calculations"}, {"formula": "Co", "share_of_atoms": 0.444}], "energy_above_that_mixture_meV_per_atom": 86}, "notes_on_the_results": {"notes": ["Another structure of this formula, one from Alexandria in space group I4/mmm, lies 36 meV per atom below the crystal. That structure has a formation energy of 0.012 eV per atom and 11.5 Å³ per atom, and is listed with 3 atoms in its primitive cell. On its own mesh of k-points, that structure's gap is zero in r²SCAN."]}, "run_times": {"relaxation_and_ground_state": ["The learned potential PET-OMat, first guess at the structure, which DFT may not use (6 atoms): 13 s on 4 vCPUs (Intel Xeon).", "r²SCAN single point, 23 runs: from 8 s (6 atoms, 450 k-points, light settings) to 60 s (6 atoms, 450 k-points, spin-polarised, light settings) on 4 vCPUs (Intel Xeon), summing to 8.4 min.", "r²SCAN single point, 15 runs (12 atoms, spin-polarised): from 9 s (225 k-points, light settings) to 39 s (624 k-points) on 16 vCPUs (Intel Xeon), summing to 4.1 min.", "r²SCAN relaxation, 8 runs (spin-polarised): from 15 s (12 atoms, 280 k-points, 5 steps) to 29 s (12 atoms, 280 k-points, 6 steps) on 16 vCPUs, summing to 3.1 min.", "r²SCAN single point, 2 runs (6 atoms, 450 k-points, spin-polarised, light settings): 62 to 82 s each on 4 vCPUs (Intel Xeon).", "r²SCAN single point with band energies (12 atoms, 594 k-points, bands at 282 k-points, spin-polarised): 45 s on 16 vCPUs (Intel Xeon).", "Together these used 2.9 vCPU-hours."]}}